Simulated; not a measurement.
{"formula": "RhPtSb", "space_group": "F-43m", "property": "Bader charges", "method": {"name": "r²SCAN, with Bader's analysis of the density", "program": "our DFT code", "known_error": "In our tests on over 100 crystals, our DFT code's and VASP's mean charges of an element differed by 0.01 e in the median, and by about 0.3 e at most, in perchlorates, where our DFT code's match a calculation with all the electrons."}, "notes": ["A Bader charge is not an oxidation state: in a salt it's usually smaller, and in an alloy it also counts how the atoms share the space.", "Our own script averages the atoms' charges, and gives any maximum of the density on a bond between two like atoms of a non-metal or metalloid to those atoms.", "Electrons between the atoms, as in an electride, count as an atom's unless the density has a maximum there.", "The values leave out spin–orbit coupling."], "structure": {"cell": {"a": 6.071}, "sites": [["Rh", "4a", 0, 0, 0], ["Pt", "4b", 0.5, 0.5, 0.5], ["Sb", "4c", 0.25, 0.25, 0.25]], "relaxed_in": "r²SCAN", "starting_structure": "a calculated one from the Open Quantum Materials Database"}, "values": {"mean_charges_e": {"Rh": -0.23, "Pt": -0.63, "Sb": 0.86}, "mean_basin_volumes_Å3": {"Rh": 18.3, "Pt": 21.7, "Sb": 16.0}}, "ground_state": {"method": "r²SCAN", "program": "our DFT code", "energy_above_hull_meV_per_atom": 68, "magnetic_order": "none"}, "run_times": {"this_property": ["Our DFT code, r²SCAN single point with Bader charges (3 atoms, 16×16×16 k-mesh): 25 s on 4 vCPUs (Intel Xeon)."]}}